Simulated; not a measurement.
{"formula": "Zr3NiPd3As4", "space_group": "Pm", "property": "band gap", "method": {"name": "HSE06, without phonons or spin–orbit coupling", "program": "dft", "known_error": "In our tests HSE06 closed several narrow gaps, of up to 0.3 eV, and an optical one of 0.75 eV. A zero can also be false where the real crystal has a lower symmetry."}, "values": {"band_gap_eV": 0.0}, "structure": {"cell": {"a": 6.588, "b": 3.884, "c": 7.646, "beta": 91.48}, "sites": [["Zr", "1a", 0, 0, 0], ["Zr", "1a", 0.4954, 0, 0.1277], ["Zr", "1b", 0.5628, 0.5, 0.5016], ["Ni", "1b", 0.1847, 0.5, 0.2557], ["Pd", "1a", 0.3935, 0, 0.7464], ["Pd", "1a", 0.889, 0, 0.381], ["Pd", "1b", 0.6706, 0.5, 0.8738], ["As", "1a", 0.2742, 0, 0.4258], ["As", "1a", 0.8049, 0, 0.6926], ["As", "1b", 0.2725, 0.5, 0.9448], ["As", "1b", 0.7936, 0.5, 0.1914]], "relaxed_in": "r²SCAN", "starting_structure": "a calculated one from the Open Quantum Materials Database"}, "ground_state": {"method": "r²SCAN", "program": "dft", "energy_above_hull_meV_per_atom": 22, "band_gap_eV": 0.0, "magnetic_order": "none"}, "notes_on_the_results": {"notes": ["The valence and conduction bands overlap, by at least 0.59 eV."]}, "run_times": {"this_property": ["HSE06 single point with band energies (11 atoms, 72 k-points, bands at 14 k-points): 45 s on 16 vCPUs (AMD EPYC)."]}}